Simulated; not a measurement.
{"formula": "TaCu5Zn4", "space_group": "P4/mmm", "property": "optical response and colour of a metal", "method": {"name": "r²SCAN", "program": "dft", "known_error": "In our tests on 21 metals, its reflectance near 633 nm missed the measured one by 4 percentage points in the median, but by 19 to 28 in copper, TiN and AuAl₂, and in an earlier test by 38 in VN."}, "notes": ["The spectrum is that of independent particles, without local fields or spin–orbit coupling. The free electrons' damping isn't calculated, but taken as 0.1 eV. The transitions between bands are smeared by 0.1 eV, and their lifetimes, which would smooth peaks and dips, are left out.", "A reflectance is a flat surface's at normal incidence, and the colour is that of its mirror reflection in daylight. They and ε are means over polarisations. The film is free-standing and has that mean ε, and the sunlight is AM1.5G. The sphere is far smaller than the wavelength, and a value for a range is a mean over photon energy. The dip is the lowest clear local minimum from 390 to 750 nm, and its place is only rough.", "r²SCAN puts the filled d bands of Cu too high, so any transitions from them begin too low, in a true metal by some tenths of an eV.", "The lowest plasmon is taken as the first energy at which ε₁ rises through zero with an ε₂ under 2, or under 5 if that zero is sharp. The strongest peak of energy loss can lie far higher. Over 8 eV ε₁ often grazes zero, so the plasmon can be many eV wide, and another zero could have counted. Its energy hasn't been tested against measurement."], "structure": {"cell": {"a": 2.834, "c": 16.067}, "sites": [["Ta", "1a", 0, 0, 0], ["Cu", "1d", 0.5, 0.5, 0.5], ["Cu", "2h", 0.5, 0.5, 0.1157], ["Cu", "2h", 0.5, 0.5, 0.3075], ["Zn", "2g", 0, 0, 0.2104], ["Zn", "2g", 0, 0, 0.4039]], "relaxed_in": "r²SCAN", "starting_structure": "a calculated one from the Alexandria database"}, "values": {"unscreened_plasma_energy_of_free_electrons_eV": 7.1, "least_unscreened_plasma_energy_over_polarisations_eV": 5.52, "polarisation_of_plasmon_and_onset": "across c", "lowest_plasmon_eV": 14.4, "interband_onset_eV": null, "reflectance_percent": {"450 nm": 38, "550 nm": 57, "633 nm": 79, "650 nm": 81}, "permittivity_at_633_nm": {"ε1": -11, "ε2": 5.7}, "dip_in_reflectance": {"wavelength_nm": 460, "reflectance_percent": 37}, "interband_ε2": {"0.5 eV": 122, "0.75 eV": 51, "1 eV": 26, "1.25 eV": 14, "1.5 eV": 7.7, "2 eV": 5.0, "3 eV": 13, "5 eV": 7.4}, "plasmonic_quality_−ε1/ε2_at_633_nm": 2.0, "colour_CIELAB": {"L*": 81, "a*": 12, "b*": 21, "C*": 24}, "sunlight_absorbed_by_an_opaque_piece_percent": 25, "daylight_through_a_10_nm_film_percent": 51, "width_of_hyperbolic_range_eV": 0.0, "absorption_of_a_small_sphere_in_water_um2_per_um3": {"400 to 700 nm": 24, "700 to 1350 nm": 1.7}, "mean_interband_ε2_from_800_to_2500_nm": 35}, "ground_state": {"method": "r²SCAN", "program": "dft", "energy_above_hull_meV_per_atom": 35, "magnetic_order": "none"}, "notes_on_the_results": {"notes": ["The free electrons' plasma energy is 7.10 eV (7.8 across c and 5.5 along c). The plasmon is given for light polarised across c, where the crystal conducts best. That polarisation's ε₁ first rises through zero at 2.53 eV, but with an ε₂ of 6.1 that is too damped to count as a plasmon. The lowest zero that is sharp, or has little loss, is the plasmon at 14.40 eV.", "Up to 8 eV, the mean ε₂ of the transitions between bands has a local peak of 15 at 3.2 eV. For light polarised across c, the ε₂ of the transitions between bands is already over 1 at 0.3 eV, the lowest energy that is looked at, so no onset is given. A clear window, in which it stays under 1 just above the plasmon, is looked for only where the plasmon lies under 5 eV.", "At 633 nm, depending on the polarisation, it reflects 81% across c and 74% along c, a contrast of 8 points by the unrounded values.", "Between 0.5 and 5 eV, a small sphere of it in water absorbs with its most prominent peak at 2.32 eV, where its cross-section for each volume is 43 μm² per μm³ and ε is −4.1 + 4.9i for the polarisation that absorbs most. By 5 eV that cross-section has risen further, to 71. The sphere's plasmon needs ε₁ near −3.5 and a small ε₂.", "From 2.95 eV to 3.25 eV, ε₁ is negative for one polarisation and positive for another, and that is the widest of several such stretches. But to count as hyperbolic it has to be larger in size than ε₂ in both, and no such range is 0.05 eV wide. Within that stretch it comes nearest at 3.13 eV, where ε is 2.7 + 14i across c and −2.7 + 15i along c."]}, "run_times": {"this_property": ["r²SCAN single point with independent-particle optics (10 atoms, 484 k-points, 242-point k-mesh for the optics, 128 bands, k·p interpolation between the k-points): 80 s on 4 vCPUs (AMD EPYC)."]}}